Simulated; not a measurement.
{"formula": "C24H12N2S2", "space_group": "P-1", "property": "Bader charges", "method": {"name": "r²SCAN+rVV10, with Bader's analysis of the density", "program": "our DFT code", "known_error": "In our tests on over 100 crystals, our DFT code's and VASP's mean charges of an element differed by 0.01 e in the median, and by about 0.3 e at most, in perchlorates, where our DFT code's match a calculation with all the electrons."}, "notes": ["Sites are numbered by element in the order of the structure's list, and are given only where an element's atoms differ by 0.05 e or more.", "A Bader charge is not an oxidation state: in a salt it's usually smaller, and in an alloy it also counts how the atoms share the space.", "Our own script averages the atoms' charges, and gives any maximum of the density on a bond between two like atoms of a non-metal or metalloid to those atoms."], "caution": "The crystal's structure or ground state is in some doubt; see the notes after the results.", "structure": {"cell": {"a": 7.95, "b": 9.571, "c": 12.888, "alpha": 73.52, "beta": 72.74, "gamma": 72.86}, "sites": [["C", "2i", 0.0346, 0.2651, 0.0565], ["C", "2i", 0.0417, 0.2232, 0.7229], ["C", "2i", 0.0626, 0.8039, 0.0757], ["C", "2i", 0.0698, 0.2586, 0.9411], ["C", "2i", 0.0782, 0.821, 0.1751], ["C", "2i", 0.1543, 0.2388, 0.2787], ["C", "2i", 0.1272, 0.7936, 0.8855], ["C", "2i", 0.1634, 0.3179, 0.0763], ["C", "2i", 0.1931, 0.2547, 0.3723], ["C", "2i", 0.198, 0.3358, 0.1759], ["C", "2i", 0.1787, 0.8398, 0.9669], ["C", "2i", 0.2208, 0.8772, 0.1796], ["C", "2i", 0.2399, 0.6461, 0.6747], ["C", "2i", 0.2213, 0.3061, 0.8749], ["C", "2i", 0.2807, 0.3644, 0.3647], ["C", "2i", 0.2692, 0.604, 0.5752], ["C", "2i", 0.2378, 0.8251, 0.7809], ["C", "2i", 0.2869, 0.4461, 0.169], ["C", "2i", 0.2586, 0.7865, 0.6756], ["C", "2i", 0.3287, 0.4593, 0.2622], ["C", "2i", 0.316, 0.7027, 0.4747], ["C", "2i", 0.3068, 0.8848, 0.5739], ["C", "2i", 0.3339, 0.8433, 0.4743], ["C", "2i", 0.3209, 0.9093, 0.9234], ["H", "2i", 0.0942, 0.1484, 0.2843], ["H", "2i", 0.1552, 0.1808, 0.4518], ["H", "2i", 0.202, 0.5705, 0.7533], ["H", "2i", 0.2522, 0.4952, 0.5765], ["H", "2i", 0.313, 0.3738, 0.4379], ["H", "2i", 0.2806, 0.3075, 0.7877], ["H", "2i", 0.3222, 0.5225, 0.09], ["H", "2i", 0.3375, 0.6707, 0.3967], ["H", "2i", 0.3991, 0.5442, 0.255], ["H", "2i", 0.3204, 0.9947, 0.5734], ["H", "2i", 0.3687, 0.9206, 0.3959], ["H", "2i", 0.3841, 0.957, 0.964], ["N", "2i", 0.1418, 0.2595, 0.6399], ["N", "2i", 0.3409, 0.9212, 0.1814], ["S", "2i", 0.3227, 0.3594, 0.9515], ["S", "2i", 0.3951, 0.9168, 0.7851]], "relaxed_in": "r²SCAN+rVV10", "starting_structure": "a measured one from the Crystallography Open Database"}, "values": {"mean_charges_e": {"C": 0.04, "H": 0.07, "N": -1.26, "S": 0.34}, "charges_of_unlike_sites_e": {"C1": 0.01, "C2": 0.94, "C3": 0.04, "C4": 0.03, "C5": 0.23, "C6": -0.02, "C7": 0.01, "C8": -0.17, "C9": -0.02, "C10": 0.01, "C11": 0.02, "C12": 0.93, "C13": -0.03, "C14": -0.27, "C15": -0.02, "C16": -0.03, "C17": -0.19, "C18": -0.05, "C19": 0.01, "C20": -0.03, "C21": -0.04, "C22": -0.05, "C23": -0.03, "C24": -0.28, "H1": 0.06, "H2": 0.07, "H3": 0.05, "H4": 0.08, "H5": 0.08, "H6": 0.14, "H7": 0.04, "H8": 0.04, "H9": 0.03, "H10": 0.06, "H11": 0.07, "H12": 0.14, "S1": 0.29, "S2": 0.38}, "mean_basin_volumes_Å3": {"C": 10.7, "H": 6.5, "N": 22.5, "S": 23.6}}, "ground_state": {"method": "r²SCAN+rVV10", "program": "our DFT code", "energy_above_hull_meV_per_atom": 280, "magnetic_order": "none"}, "notes_on_the_results": {"notes": ["The basins leave out 2% of the cell, where the density is under 0.001 electrons per bohr³.", "The remaining notes are on the crystal's structure and ground state.", "The crystal's relaxation moved far from the starting structure.", "Its volume ends 9% smaller and its cell's a ends 7% shorter than in the measured structure from which it began. The calculation leaves out thermal and zero-point expansion.", "In our tests on crystals of molecules, so narrow a gap in r²SCAN+rVV10 was typically 25 to 40% narrower than HSE06's, which may itself be too narrow."]}, "run_times": {"this_property": ["Our DFT code, r²SCAN+rVV10 single point with Bader charges (80 atoms, 60 k-points): 2.2 min on 16 vCPUs (Intel Xeon)."]}}